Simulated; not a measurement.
{"formula": "Rb3AsO4", "space_group": "Pnma", "property": "elastic stiffness", "method": {"name": "r²SCAN, from the stresses under strains of about 1% with the atoms relaxed, at 0 K", "program": "dft", "known_error": "In our tests of r²SCAN on semiconductors and insulators without moments, the bulk modulus was typically 6% from the measured one (167 crystals), and the shear modulus 4%, mostly too high (57)."}, "notes": ["The constants are the independent ones, in Voigt's notation, with x along a and y in the plane of a and b.", "The first three moduli are a polycrystal's, as Hill's means of Reuss's and Voigt's bounds, and they give the sound speeds and the Debye temperature. The hydrostatic bulk modulus is a single crystal's, in the limit of zero pressure. The minimum conductivity is Cahill's estimate of what vibrations alone would carry in the same solid fully disordered, at high temperature, and isn't the crystal's.", "An elastically stable crystal can still have unstable vibrations.", "The remaining notes are on the crystal's structure and ground state.", "The gap in r²SCAN is typically 20 to 30% too narrow, by our tests."], "caution": "The crystal's structure or ground state is in some doubt; see the notes after the results.", "values": {"bulk_modulus_GPa": 35.1, "shear_modulus_GPa": 16.0, "young_modulus_GPa": 41.7, "poisson_ratio": 0.3, "elastically_stable": true, "elastic_constants_GPa": {"C11": 52.9, "C12": 24.4, "C13": 29.8, "C22": 53.9, "C23": 24.0, "C33": 52.7, "C44": 18.6, "C55": 16.0, "C66": 19.9}, "density_g_per_cm3": 4.02, "hydrostatic_bulk_modulus_GPa": 35.1, "bulk_modulus_bounds_GPa": [35.1, 35.1], "shear_modulus_bounds_GPa": [15.7, 16.3], "universal_anisotropy_index": 0.19, "bulk_over_shear_modulus": 2.19, "young_moduli_along_x_y_z_GPa": [33.3, 39.7, 33.4], "linear_compressibilities_along_x_y_z_per_TPa": [8.92, 10.4, 9.18], "longitudinal_sound_speed_km_per_s": 3.75, "transverse_sound_speed_km_per_s": 2.0, "mean_sound_speed_km_per_s": 2.23, "debye_temperature_K": 243, "minimum_lattice_thermal_conductivity_W_per_m_K": 0.58}, "structure": {"cell": {"a": 11.938, "b": 8.595, "c": 6.365}, "sites": [["Rb", "4c", 0.0701, 0.25, 0.138], ["Rb", "8d", 0.1446, 0.007, 0.696], ["As", "4c", 0.3859, 0.25, 0.7805], ["O", "4c", 0.266, 0.25, 0.925], ["O", "4c", 0.4962, 0.25, 0.9506], ["O", "8d", 0.1092, 0.5874, 0.1294]], "relaxed_in": "r²SCAN", "starting_structure": "a calculated one from the Materials Cloud three-dimensional crystals database, as copied in the data set Massive Atomic Diversity"}, "ground_state": {"method": "r²SCAN", "program": "dft", "energy_above_hull_meV_per_atom": 0, "magnetic_order": "none"}, "notes_on_the_results": {"notes": ["The remaining notes are on the crystal's structure and ground state.", "Only estimates put some other structures of this formula higher, so one may still be lower. They rest partly on a stored DFT result in the DFT code's r²SCAN+rVV10, shifted by a fit to the scale of the DFT code's r²SCAN, and partly on a structure that a learned potential relaxed, and DFT didn't."]}, "run_times": {"this_property": ["r²SCAN relaxation in a fixed cell for the elastic constants, 7 runs (32 atoms, 36 k-points): from 19 s (3 steps) to 32 s (5 steps) on 16 vCPUs (AMD EPYC), summing to 3.0 min."]}}